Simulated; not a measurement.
{"formula": "VRuAs", "space_group": "F-43m", "property": "band gap", "method": {"name": "HSE06, without phonons or spin–orbit coupling, but for the values that name the coupling", "program": "dft"}, "notes": ["HSE06's band edges were sought on its k-mesh, at points where the ground state's bands lie at or near their edges, and where its own levels pointed to a narrower gap. So a place that symmetry doesn't fix is usually taken from those bands, and is only rough.", "Coordinates of k are in the reciprocal axes of the conventional cell."], "caution": "The crystal's structure or ground state is in some doubt; see the notes after the results.", "structure": {"cell": {"a": 5.75}, "sites": [["V", "4a", 0, 0, 0], ["Ru", "4c", 0.25, 0.25, 0.25], ["As", "4b", 0.5, 0.5, 0.5]], "relaxed_in": "r²SCAN", "starting_structure": "a calculated one from the Open Quantum Materials Database"}, "values": {"band_gap_eV": 1.16, "gap_type": "indirect", "valence_top_at": "L", "conduction_bottom_at": "near k = (0.61, 0.61, 0)", "least_direct_gap_eV": 1.93, "least_direct_gap_at": "near k = (0.57, 0.57, 0.29)", "band_gap_with_spin_orbit_eV": 1.15}, "ground_state": {"method": "r²SCAN", "program": "dft", "energy_above_hull_meV_per_atom": 0, "band_gap_eV": 0.44, "magnetic_order": "none"}, "notes_on_the_results": {"notes": ["The gap with spin–orbit coupling is HSE06's, less the 0.01 eV that the coupling takes from the gap in r²SCAN on this structure.", "The remaining notes are on the crystal's structure and ground state.", "Learned potentials relaxed some other structures of this formula and put them higher, and DFT didn't calculate them, so one may still be lower."], "on_the_method": {"known_error": "In our tests on 13 compounds of Ru, Rh or Os without moments, to which it gave under 2.3 eV, HSE06's gap was always wider than the measured one, by 0.35 eV on average."}}, "run_times": {"this_property": ["HSE06 single point with band energies (3 atoms, 7×7×7 k-mesh, bands at 7 k-points): 14 s on 16 vCPUs (AMD EPYC).", "r²SCAN+SOC single point with band energies (3 atoms, 7×7×7 k-mesh, with a search for the band edges over many further k-points): 10 s on 4 vCPUs (AMD EPYC).", "Together these used 4.4 vCPU-minutes.", "Of these, the runs added for a study of the band edges with spin–orbit coupling (methods run: r²SCAN+SOC) used 40 vCPU-seconds.", "A calculation may also rest on runs that weren't added for it."]}}